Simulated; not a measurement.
{"formula": "Y2Ti2Ge2N", "space_group": "I4/mmm", "property": "surface energy and work function", "of": {"face": "(1 0 1)", "terminations": ["Y, with TiN at 0.67 Å beneath it as cut", "Ge, with Ti at 0.51 Å beneath it as cut"]}, "method": {"name": "r²SCAN on a slab", "program": "dft"}, "notes": ["The slab's two sides differ, so its energy and stress are their means, and any pair of numbers is in the order of the terminations.", "The slab is bare and stoichiometric. A learned potential (PET-OMat) chose its cut and starting positions, from which r²SCAN relaxed it, with its middle held.", "The remaining notes are on the crystal's structure and ground state.", "r²SCAN can give a metal moments that are too large, or that the real one lacks, and can choose the wrong order."], "caution": "Some of these results are doubtful; see the notes after them.", "structure": {"cell": {"a": 4.123, "c": 15.04}, "sites": [["Y", "4e", 0, 0, 0.1679], ["Ti", "4c", 0, 0.5, 0], ["Ge", "4e", 0, 0, 0.3726], ["N", "2a", 0, 0, 0]], "relaxed_in": "r²SCAN", "starting_structure": "a calculated one from the Alexandria database", "slab": {"atoms": 21, "thickness_A": 11.9, "surface_cell": {"a": 4.12, "b": 8.07, "gamma": 104.8}}}, "values": {"mean_surface_energy_J_per_m2": null, "work_function_eV": null}, "ground_state": {"method": "r²SCAN", "program": "dft", "energy_above_hull_meV_per_atom": 4, "magnetic_order": "ferromagnetic", "kind_of_order_is_decided_in_this_method": false}, "notes_on_the_results": {"notes": ["Those differ slightly, which adds to the error of any difference between the runs, and can by itself fail a check.", "The slab, or the cell that it's set against, may not have kept the crystal's state of spins and orbitals. So its figures are unreliable, and none is given as a value.", "The cut breaks 15.6 Y–Ge (2.98 to 3.08 Å), 6.2 Ti–Ge (2.81 Å), 6.2 Ti–Ti (2.92 Å), 6.2 Y–Ti (3.26 Å) and 3.1 Ti–N (2.06 Å) bonds per nm², for the two new faces together.", "The remaining notes are on the crystal's structure and ground state.", "The magnetic order is undecided, since the lowest states are too close to rank with confidence."], "on_the_method": {"known_error": "None applies, since it gives no value."}}, "run_times": {"this_property": ["The learned potential PET-OMat, first guess at the structure, which DFT may not use (7 atoms): 7 s on 4 vCPUs (AMD EPYC).", "The learned potential PET-OMat, screening and relaxations of candidate slabs, 3 runs (at most 96 atoms): from 25 s (1 face) to 2.6 min (12 faces) on 16 vCPUs, summing to 3.6 min.", "r²SCAN relaxation in a fixed cell, 10 runs (spin-polarised, cell with vacuum): from 33 s (14 atoms, 81 k-points, 6 steps) to 16 min (42 atoms, 25 k-points, 6 steps) on 16 vCPUs, summing to 53 min.", "r²SCAN single point, 13 runs (spin-polarised): from 36 s (14 atoms, 196 k-points, cell with vacuum) to 23 min (28 atoms, 84 k-points, cell with vacuum) on 16 vCPUs (Intel Xeon), summing to 92 min.", "r²SCAN relaxation in a fixed cell (28 atoms, 36 k-points, spin-polarised, cell with vacuum, 6 steps): 50 min on 16 vCPUs (Intel Xeon).", "Together these used 53 vCPU-hours.", "These runs were for 7 cuts of its faces together."]}}